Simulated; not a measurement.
{"formula": "CaFe4Sb12", "space_group": "Im-3", "property": "sound speeds, the Debye temperature, and rough estimates of the thermal conductivity", "method": {"name": "Christoffel's equation for sound, starting from the crystal as relaxed in vdW-DF-cx", "program": "VASP 6.6.1", "run_in": "vdW-DF-cx", "by_quantity": ["Debye temperature, longitudinal speed of sound, transverse speed of sound: vdW-DF-cx, from the elastic constants"], "in_general": "The elastic constants, from strained cells in the ground state's own method, give the speeds and the Debye temperature. Cahill's model gives the conductivity of a glass, and Slack's formula a rough one for the crystal, with no scattering calculated and the anharmonicity guessed from Poisson's ratio. In our test on 51 measured crystals, with r²SCAN's elastic constants, Slack's was typically off by a factor of 2.6, either way. The ground state's own program gives the stresses. Our own scripts fit the elastic constants to them, and apply the published formulas."}, "values": {"longitudinal_sound_speed_of_a_polycrystal_in_km/s": 4.59, "shear_sound_speed_of_a_polycrystal_in_km/s": 2.6, "Debye_mean_of_the_sound_speeds_in_km/s": 2.86, "highest_sound_speed_in_any_direction_in_km/s": 5.03, "lowest_sound_speed_in_any_direction_in_km/s": 2.28, "acoustic_impedance_of_a_polycrystal_in_MRayl": 34.9, "Debye_temperature_from_the_elastic_constants_in_K": 303, "least_lattice_thermal_conductivity_at_300_K_by_Cahill's_model_in_W/(m_K)": 0.65, "lattice_thermal_conductivity_at_300_K_by_Slack's_formula_in_W/(m_K)": null}, "structure": {"cell": {"a": 9.095}, "sites": [["Ca", "2a", 0, 0, 0], ["Fe", "8c", 0.25, 0.25, 0.25], ["Sb", "24g", 0, 0.1619, 0.3344]], "relaxed_in": "vdW-DF-cx", "starting_structure": "a calculated one from the Materials Project"}, "notes_on_the_results": {"notes": ["Sound, from the elastic constants by VASP's vdW-DF-cx: in a polycrystal 4.59 km/s lengthwise and 2.60 in shear, from a bulk modulus of 91.7 GPa, a shear modulus of 51.4 GPa and a density of 7.61 g/cm³. Its acoustic impedance is 34.9 MRayl.", "The three waves' speeds in km/s are 5.03, 2.28 and 2.28 along a. Over all directions they range from 2.28 to 5.03.", "Debye temperature: 303 K, from a mean speed of 2.86 km/s, which is over the single crystal's directions and weights the slowest waves most.", "Cahill's model gives 0.65 W/(m K) at 300 K for the conductivity that its lattice would have as a glass, which is roughly the least that it could have.", "In vdW-DF-cx it is a metal, whose electrons carry and scatter heat, so Slack's estimate is left out."]}, "run_times": {"this_calculation": ["The learned potential PET-OMat, finite-difference Hessian to precondition DFT's relaxation, 3 runs (17 atoms): 9 to 10 s each on 4 vCPUs (Intel Xeon), summing to 29 s.", "VASP, vdW-DF-cx relaxation in a fixed cell for the elastic constants, 3 runs (17 atoms, 8×8×8 k-mesh, spin-polarised): from 33 min (3 steps) to 4.6 h (4 steps) on 32 vCPUs, summing to 7.9 h.", "Together these used 251 vCPU-hours."]}}